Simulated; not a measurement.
{"material": "amorphous HfSnO₄ on GaN", "family": "amorphous insulators on GaN and silicon carbide", "design": {"channel": "GaN", "host": "Hf", "guest": "Sn", "share": 0.5, "nitrogen": 0}, "what": "one cell of amorphous HfSnO₄", "formula": "Hf17Sn17O68", "method": "Quenched from the melt with the learned potential PET-MAD, which also gave the vibrations, and relaxed with its cell in r²SCAN (our DFT code). The gap with vibrations is from one snapshot, so its difference from the gap at rest is noisy. A gap is at Γ. It passes over one filled level for every 20 anions, and up to as many empty ones that are spread over fewer than ten atoms. The optical permittivity is from r²SCAN in VASP.", "check_against_measurements": {"summary": "Barriers for holes were compared with 18 photoemission values from three groups, mostly of simple oxides on GaN. A change of insulator within one group's values was 0.63 eV off, against 1.03 eV for predicting no change, but among the metal oxides alone it was hardly better than predicting no change. Barriers for electrons failed the same check (1.6 eV off, no better than no change), and oxynitrides, the interface's own dipole and the other properties are unchecked.", "properties": {"barrier for holes": {"bar": "missed, with an error in a change of 0.63 eV, where 0.5 was allowed and predicting no change gives 1.03", "least_change_taken_as_resolved": "0.65 eV"}}, "failed": {"barrier for electrons": "an error in a change of 1.63 eV, against a bar of 0.50 and 1.60 for predicting no change"}}, "known_limit": "Against 12 measured cases on GaN and SiC, ten of this method's conduction edges were within about 0.8 eV, as often high as low. MgO's was about 3 eV too low, and that of an oxide of Al and Ti 1.5 eV too high. So a change in the barrier for electrons between insulators was no better than predicting none.", "caveats": ["By our own rule, a cell is partly crystallised if its cations' strongest Bragg peak is over half a perfect crystal's. Glassy ones have 0.15 to 0.4 of it, and some lie between.", "The hybrid's gaps of these glasses can miss those of real films by about 2 eV either way. Silica's is 9.9 eV against a measured 8.9 (Afanas'ev and Stesmans, 2000), and MgO's barriers on GaN are 2.3 eV for holes and 0.1 for electrons, against a measured 1.2 and 2.8 (Supardan and colleagues, 2019)."], "quench_ps": 14.4, "partly_crystallised": false, "density_g_cm3": 7.631, "optical_permittivity_zz": 4.058, "gap_ev": {"r2scan": 2.705, "hse06": 3.73, "dielectric_dependent_pbe0": 4.44, "dielectric_dependent_pbe0_with_vibrations": 4.399}, "cations": {"Hf": {"anions_around": 6.353, "median_bond_angstrom": 2.116}, "Sn": {"anions_around": 5.471, "median_bond_angstrom": 2.051}}, "largest_force_left_ev_angstrom": 0.043, "structure_from_learned_potential": {"lattice_angstrom": [[11.042, 0.0, 0.0], [0.0, 11.042, 0.0], [0.0, 0.0, 11.042]], "sites_fractional": [["O", 0.7207, 0.9375, 0.2179], ["Hf", 0.6584, 0.6671, 0.8258], ["Hf", 0.3044, 0.0678, 0.4524], ["O", 0.4023, 0.6853, 0.4564], ["Hf", 0.4312, 0.8195, 0.3103], ["O", 0.2849, 0.1522, 0.2754], ["O", 0.0621, 0.2519, 0.2079], ["Hf", 0.2374, 0.3082, 0.193], ["O", 0.0057, 0.651, 0.6654], ["O", 0.917, 0.0696, 0.7512], ["Sn", 0.0083, 0.1957, 0.3802], ["O", 0.6803, 0.1711, 0.1361], ["O", 0.6638, 0.0711, 0.4896], ["O", 0.7707, 0.0122, 0.9908], ["O", 0.1247, 0.7159, 0.3919], ["Sn", 0.8915, 0.5281, 0.748], ["O", 0.0917, 0.2203, 0.7317], ["O", 0.3193, 0.5195, 0.999], ["Sn", 0.8678, 0.1072, 0.112], ["O", 0.7168, 0.4887, 0.7963], ["O", 0.0234, 0.877, 0.6373], ["Hf", 0.8242, 0.462, 0.4612], ["O", 0.9957, 0.4171, 0.8538], ["O", 0.2828, 0.7001, 0.7188], ["O", 0.4689, 0.4719, 0.5491], ["O", 0.6817, 0.8023, 0.5193], ["O", 0.395, 0.2564, 0.1002], ["O", 0.764, 0.4374, 0.1969], ["O", 0.67, 0.8317, 0.9079], ["O", 0.0048, 0.0964, 0.9731], ["Sn", 0.9324, 0.3894, 0.1717], ["Sn", 0.8802, 0.7524, 0.5597], ["Sn", 0.619, 0.9191, 0.0568], ["O", 0.9617, 0.8506, 0.9256], ["O", 0.7829, 0.5854, 0.6021], ["O", 0.553, 0.6184, 0.9541], ["O", 0.1002, 0.6597, 0.9029], ["Sn", 0.0661, 0.0578, 0.6275], ["O", 0.538, 0.6567, 0.6837], ["Hf", 0.7709, 0.1587, 0.6305], ["O", 0.8517, 0.6374, 0.3979], ["O", 0.5631, 0.3256, 0.9735], ["O", 0.699, 0.0083, 0.7095], ["O", 0.647, 0.4837, 0.4207], ["O", 0.5046, 0.0039, 0.2454], ["Sn", 0.385, 0.0772, 0.1345], ["Hf", 0.095, 0.9439, 0.0201], ["O", 0.231, 0.5074, 0.5526], ["O", 0.9556, 0.4188, 0.6075], ["Sn", 0.6147, 0.3443, 0.1541], ["Hf", 0.3712, 0.3357, 0.9268], ["O", 0.2361, 0.4473, 0.2934], ["Sn", 0.1235, 0.7657, 0.751], ["Sn", 0.6267, 0.3406, 0.8088], ["O", 0.883, 0.2779, 0.0336], ["Hf", 0.3441, 0.0118, 0.8293], ["O", 0.8483, 0.1506, 0.2934], ["O", 0.246, 0.0346, 0.6311], ["Sn", 0.9612, 0.2323, 0.863], ["Sn", 0.4449, 0.6168, 0.0956], ["O", 0.191, 0.3275, 0.0089], ["O", 0.7944, 0.259, 0.7895], ["O", 0.0025, 0.9966, 0.18], ["O", 0.0859, 0.7947, 0.1327], ["Sn", 0.1452, 0.4911, 0.9405], ["Hf", 0.0851, 0.872, 0.3118], ["O", 0.2556, 0.0259, 0.0256], ["O", 0.025, 0.522, 0.0894], ["Hf", 0.6626, 0.0969, 0.3085], ["O", 0.7453, 0.3021, 0.5128], ["Sn", 0.2551, 0.5957, 0.3878], ["Hf", 0.7697, 0.7727, 0.3028], ["O", 0.4434, 0.9363, 0.4674], ["Hf", 0.5779, 0.6303, 0.4982], ["Hf", 0.819, 0.9273, 0.8294], ["Hf", 0.3701, 0.5491, 0.6853], ["O", 0.3537, 0.1872, 0.835], ["O", 0.9528, 0.381, 0.3569], ["O", 0.4627, 0.9364, 0.7281], ["O", 0.8459, 0.6309, 0.8975], ["Hf", 0.5519, 0.3184, 0.496], ["O", 0.5917, 0.2407, 0.6662], ["O", 0.1506, 0.2476, 0.4902], ["Sn", 0.5777, 0.9372, 0.592], ["O", 0.3357, 0.6753, 0.2334], ["O", 0.82, 0.7203, 0.1439], ["O", 0.2319, 0.4359, 0.7769], ["O", 0.7982, 0.7836, 0.724], ["Hf", 0.9532, 0.6929, 0.031], ["O", 0.4993, 0.4752, 0.1877], ["O", 0.2707, 0.9145, 0.308], ["O", 0.104, 0.0328, 0.4224], ["O", 0.4145, 0.1996, 0.4921], ["O", 0.1833, 0.9122, 0.8451], ["O", 0.5749, 0.2601, 0.3185], ["O", 0.4927, 0.7995, 0.1251], ["Sn", 0.1318, 0.3692, 0.6244], ["O", 0.9283, 0.1403, 0.5355], ["O", 0.4823, 0.0172, 0.9859], ["O", 0.5955, 0.7219, 0.3286], ["O", 0.9103, 0.858, 0.4019], ["O", 0.4621, 0.4274, 0.7931]]}, "structure_after_r2scan": {"lattice_angstrom": [[10.979, -0.069, -0.192], [-0.069, 11.167, 0.042], [-0.192, 0.042, 10.903]], "sites_fractional": [["O", 0.7183, 0.9378, 0.2174], ["Hf", 0.6611, 0.6643, 0.8295], ["Hf", 0.3043, 0.0664, 0.4547], ["O", 0.4009, 0.6851, 0.4569], ["Hf", 0.427, 0.8202, 0.309], ["O", 0.2887, 0.1488, 0.2756], ["O", 0.0653, 0.2494, 0.2097], ["Hf", 0.241, 0.3057, 0.1946], ["O", 0.0008, 0.6538, 0.6659], ["O", 0.9179, 0.0696, 0.7538], ["Sn", 0.0116, 0.1955, 0.3829], ["O", 0.6801, 0.1723, 0.1363], ["O", 0.6619, 0.0679, 0.4907], ["O", 0.7697, 0.0126, 0.9896], ["O", 0.1213, 0.7127, 0.3895], ["Sn", 0.8894, 0.5269, 0.7431], ["O", 0.0911, 0.2232, 0.7339], ["O", 0.324, 0.5233, 0.9934], ["Sn", 0.8681, 0.1086, 0.1123], ["O", 0.7151, 0.4878, 0.7868], ["O", 0.0228, 0.8782, 0.6391], ["Hf", 0.8208, 0.4598, 0.4462], ["O", 0.9956, 0.4191, 0.8545], ["O", 0.2815, 0.6979, 0.7197], ["O", 0.4678, 0.4718, 0.5471], ["O", 0.6779, 0.8034, 0.5151], ["O", 0.3997, 0.2595, 0.1021], ["O", 0.7708, 0.4275, 0.2171], ["O", 0.6702, 0.8303, 0.907], ["O", 0.0069, 0.1003, 0.9783], ["Sn", 0.9392, 0.389, 0.174], ["Sn", 0.8741, 0.7535, 0.5602], ["Sn", 0.6174, 0.9177, 0.0525], ["O", 0.9634, 0.85, 0.9256], ["O", 0.7779, 0.5859, 0.5912], ["O", 0.5604, 0.6164, 0.9606], ["O", 0.1012, 0.6616, 0.9059], ["Sn", 0.0649, 0.0576, 0.6335], ["O", 0.5381, 0.6565, 0.6835], ["Hf", 0.7709, 0.1597, 0.6292], ["O", 0.8478, 0.6354, 0.3887], ["O", 0.5665, 0.3303, 0.9748], ["O", 0.6974, 0.0108, 0.7117], ["O", 0.64, 0.4799, 0.4148], ["O", 0.5029, 0.0012, 0.2511], ["Sn", 0.3908, 0.0824, 0.1337], ["Hf", 0.0961, 0.9463, 0.0224], ["O", 0.2286, 0.5074, 0.5493], ["O", 0.9535, 0.422, 0.604], ["Sn", 0.6143, 0.3432, 0.1587], ["Hf", 0.3718, 0.3385, 0.9239], ["O", 0.2354, 0.447, 0.2896], ["Sn", 0.125, 0.7655, 0.7524], ["Sn", 0.6286, 0.3395, 0.8094], ["O", 0.8832, 0.28, 0.0354], ["Hf", 0.3427, 0.0151, 0.8248], ["O", 0.8518, 0.1473, 0.2945], ["O", 0.2465, 0.0383, 0.6404], ["Sn", 0.9656, 0.236, 0.8663], ["Sn", 0.4483, 0.618, 0.0976], ["O", 0.1913, 0.3313, 0.0101], ["O", 0.7964, 0.2589, 0.7907], ["O", 0.9999, 0.993, 0.1809], ["O", 0.0873, 0.7971, 0.1352], ["Sn", 0.1472, 0.4949, 0.9415], ["Hf", 0.0825, 0.8714, 0.3147], ["O", 0.2573, 0.0295, 0.0255], ["O", 0.026, 0.524, 0.092], ["Hf", 0.6646, 0.095, 0.309], ["O", 0.745, 0.3003, 0.5061], ["Sn", 0.2518, 0.5955, 0.3834], ["Hf", 0.7652, 0.7703, 0.2969], ["O", 0.4376, 0.9337, 0.4718], ["Hf", 0.58, 0.6254, 0.4966], ["Hf", 0.819, 0.9275, 0.8302], ["Hf", 0.371, 0.551, 0.6825], ["O", 0.3553, 0.1897, 0.8367], ["O", 0.962, 0.3794, 0.3608], ["O", 0.4633, 0.9359, 0.7324], ["O", 0.848, 0.6274, 0.8953], ["Hf", 0.5493, 0.3196, 0.4936], ["O", 0.5943, 0.2421, 0.6639], ["O", 0.155, 0.249, 0.4931], ["Sn", 0.5765, 0.9326, 0.5953], ["O", 0.3339, 0.6749, 0.2295], ["O", 0.8173, 0.7251, 0.1364], ["O", 0.2313, 0.4378, 0.7773], ["O", 0.7942, 0.7843, 0.7238], ["Hf", 0.9557, 0.6938, 0.0332], ["O", 0.502, 0.4745, 0.1876], ["O", 0.2662, 0.9119, 0.309], ["O", 0.1044, 0.0325, 0.4274], ["O", 0.4131, 0.1986, 0.4934], ["O", 0.1848, 0.9102, 0.8486], ["O", 0.5718, 0.2539, 0.3174], ["O", 0.4875, 0.802, 0.1197], ["Sn", 0.1298, 0.3704, 0.6236], ["O", 0.929, 0.1422, 0.5369], ["O", 0.4849, 0.0226, 0.9863], ["O", 0.5911, 0.7166, 0.3229], ["O", 0.9068, 0.8551, 0.4026], ["O", 0.4633, 0.426, 0.7898]]}, "run_times": ["r²SCAN and HSE06 on the channel's crystal in our DFT code (4 atoms): 11 s on 16 vCPUs (Intel Xeon).", "melt, quench and vibrations of the glass with PET-MAD, 6 runs (102 atoms): 1,471 to 1,591 s each on 4 vCPUs (AMD EPYC).", "r²SCAN relaxation of the glass in our DFT code, 6 runs (102 atoms): 178 to 935 s each on 16 vCPUs (AMD EPYC, Intel Xeon).", "levels of the glass in our DFT code, once with HSE06 and twice with dielectric-dependent PBE0, 6 runs (102 atoms): 383 to 2,407 s each on 16 vCPUs (AMD EPYC, Intel Xeon).", "melt and quench of the insulator on the channel with PET-MAD, 10 runs (285 atoms): 1,257 to 2,180 s each on 16 vCPUs (AMD EPYC).", "r²SCAN relaxation of the stack in our DFT code, 10 runs (375 atoms): 506 to 1,375 s each on 16 vCPUs (AMD EPYC, Intel Xeon)."]}